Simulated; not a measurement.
{"formula": "BaNiO2", "space_group": "Cmcm", "property": "point defect", "of": {"defect": "O vacancy"}, "method": {"name": "DD-RSH-CAM supercell at one k-point, with the atoms held where r²SCAN left them after a search in PBEsol, and corrected for its size", "program": "VASP 6.6.1, with our DFT code for the band gap and the permittivities, and pydefect 0.10.1 for the correction", "known_error": "Seven anion vacancies' levels were 0.2 eV from measured ones on average."}, "notes": ["Charges from +2 to −2 were calculated, in a supercell of 48 atoms whose images lie 9.5 Å apart. There, at one mean-value k-point, away from Γ, VASP relaxed ten defect structures with PBEsol, and then, with r²SCAN, the best at each charge that the defect held. A relaxation stops, often at its first step in the second functional, once it is predicted to gain under 4 meV more in the first or 8 meV in the second, and that gain is counted. One that runs out of steps may have up to 50 meV left. The size correction (after Kumagai and Oba) uses a static permittivity of 11 to 74 by axis.", "VASP then ran DD-RSH-CAM on three of the defect's structures and on the perfect cell, with the atoms held. Those are the states that were stable in r²SCAN or might become so, and the hybrid hasn't tested any other charge. The valence-band top is the perfect cell's highest level, moved by r²SCAN's step from its k-point to the true top, and the gap of 4.6 eV is DD-RSH-CAM's by our DFT code. DD-RSH-CAM's share of exact exchange falls from 100% at short range to 19% at long range, which is the inverse of the crystal's electronic permittivity, and is half way between at 0.4 Å. Where a band edge is made of d levels whose shell isn't full, DD-RSH-CAM's gap can be far too wide: by 1 to 3 eV in the monoxides from MnO to NiO (Liu et al., 2020, J. Phys.: Condens. Matter 32, 015502). In our tests it is 0.7 eV too wide in TiO₂, whose shell is empty, and in LiCoO₂, whose cobalt has no moment, it is 6.5 eV where HSE06 gives 4.2.", "The host's Ni may turn high-spin beside a defect, which wasn't sought, so lower states may have been missed."], "caution": "Some of these results are doubtful; see the notes after them.", "values": {"host_band_gap_eV": 4.56, "stable_charges": null, "transition_levels": [{"charges": "+1/-1", "above_valence_band_eV": null, "below_conduction_band_eV": null}]}, "structure": {"cell": {"a": 5.707, "b": 9.254, "c": 4.75}, "sites": [["Ba", "4c", 0, 0.3449, 0.25], ["Ni", "4a", 0, 0, 0], ["O", "8g", 0.2192, 0.0795, 0.25]], "relaxed_in": "r²SCAN", "starting_structure": "a calculated one from the Materials Project"}, "ground_state": {"method": "r²SCAN", "program": "our DFT code", "energy_above_hull_meV_per_atom": 0, "magnetic_order": "none"}, "notes_on_the_results": {"notes": ["As the Fermi level rises through the gap, the defect's charge seems to go from +1 to −1. (+1/−1) isn't settled: at a charge of 0, a further electron may well be held like the one before it, but this method can't show by how much. Whatever that state's energy, the charges +1 and −1 cross 3.11 eV above the valence-band top and 1.46 eV below the conduction-band bottom, so the donor level is at least that deep. The charge of −1 may not be stable at all, since the state at a charge of 0 may lie lower.", "Counting from the valence-band top, the study from r²SCAN's energies, in HSE06's gap of 2.7 eV, has (+1/0) at 1.26 eV; (0/−1) at 1.92 eV. That puts (+1/0) 1.43 eV and (0/−1) 0.76 eV below HSE06's conduction-band bottom.", "At a charge of +1, with one unpaired electron and 68% of the atoms' spin on two Ni, its 2 nearest Ni (at first 1.88 Å away) move by under 0.05 Å on average. At a charge of −1, with one unpaired electron and 77% of the atoms' spin on two Ni, its 2 nearest Ni (at first 1.88 Å away) move about 0.05 Å inwards.", "At a charge of +1, DD-RSH-CAM leaves a force of 2.0 eV/Å, net of any in the perfect cell, on an atom, so that state might gain up to some tenths of an eV by relaxing.", "These further numbers aren't settled. By DD-RSH-CAM's own states, at +1, 0 and −1, (+1/0) lies 0.27 eV inside the conduction band.", "The remaining notes are on the crystal's structure and ground state.", "At its size, the gap in r²SCAN is typically 20 to 40% too narrow, by our tests, and can be under half the real one."]}, "run_times": {"this_property": ["Our DFT code, r²SCAN DFPT permittivity and Born charges with their ground state (8 atoms, 216 k-points, further k-points of its own for the field's response): 30 s on 16 vCPUs (AMD EPYC).", "Our DFT code, RPA@r²SCAN dielectric matrix at one q-point with its ground state (8 atoms, 6 k-points, 1,126 empty bands, 150 eV screening cutoff): 16 s on 16 vCPUs (AMD EPYC).", "Our DFT code, DD-RSH-CAM single point (8 atoms, 126 k-points): 59 s on 16 vCPUs (AMD EPYC).", "Our DFT code, DD-RSH-CAM's screened stand-in single point with band energies, 2 runs (8 atoms, 126 k-points): 59 s (bands at 1 k-point) and 85 s (bands at 5 k-points) on 16 vCPUs (AMD EPYC).", "Our DFT code, r²SCAN single point (8 atoms, 72 k-points): 6 s on 4 vCPUs (AMD EPYC).", "Our DFT code, HSE06 single point with band energies (8 atoms, 126 k-points, bands at 5 k-points): 72 s on 16 vCPUs (AMD EPYC).", "Our DFT code, r²SCAN single point with band energies (8 atoms, 180 k-points, bands at 4 k-points): 7 s on 4 vCPUs (AMD EPYC).", "Our DFT code, r²SCAN DFPT Γ-point phonons, permittivity and Born charges with their ground state (8 atoms, 216 k-points, further k-points of its own for the field's response): 41 s on 16 vCPUs (AMD EPYC).", "Our DFT code, r²SCAN DFPT Γ-point phonons with their ground state (8 atoms, 756 k-points): 35 s on 16 vCPUs (AMD EPYC).", "pydefect, finite-size charge corrections, 11 runs: 2 to 3 s each on 4 vCPUs, summing to 29 s.", "Its runs, timed or not, include those on the perfect crystal, and the semilocal search for the defect's structures."]}}